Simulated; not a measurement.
{"material": "amorphous Sc₀.₈Al₀.₂O₁.₅ on GaN", "family": "amorphous insulators on GaN and silicon carbide", "design": {"channel": "GaN", "host": "Sc", "guest": "Al", "share": 0.2, "nitrogen": 0}, "what": "one cell of amorphous Sc₀.₈Al₀.₂O₁.₅", "formula": "Al9Sc35O66", "method": "Quenched from the melt with the learned potential PET-MAD, which also gave the vibrations, and relaxed with its cell in r²SCAN (our DFT code). The gap with vibrations is from one snapshot, so its difference from the gap at rest is noisy. A gap is at Γ. It passes over one filled level for every 20 anions, and up to as many empty ones that are spread over fewer than ten atoms. Our DFT code is version 0.2.0, and VASP is version 6.6.1, in our patched build r10. PET-MAD gives forces in two ways, as the gradient of its energy and by a quicker direct prediction, which needn't agree with it. This cell was quenched with the gradient, and the glasses in the method's own check against measurements with the direct forces. The optical permittivity is from r²SCAN in VASP.", "check_against_measurements": {"summary": "Barriers for holes were compared with 18 photoemission values from three groups, mostly of simple oxides on GaN. A change of insulator within one group's values was 0.63 eV off, against 1.03 eV for predicting no change, but among the metal oxides alone it was hardly better than predicting no change. Barriers for electrons failed the same check (1.6 eV off, no better than no change), and oxynitrides, the interface's own dipole and the other properties are unchecked.", "properties": {"barrier for holes": {"bar": "missed, with an error in a change of 0.63 eV, where 0.5 was allowed and predicting no change gives 1.03", "least_change_taken_as_resolved": "0.65 eV"}}, "failed": {"barrier for electrons": "an error in a change of 1.63 eV, against a bar of 0.50 and 1.60 for predicting no change"}}, "known_limit": "Against 12 measured cases on GaN and SiC, ten of this method's conduction edges were within about 0.8 eV, as often high as low. MgO's was about 3 eV too low, and that of an oxide of Al and Ti 1.5 eV too high. So a change in the barrier for electrons between insulators was no better than predicting none.", "caveats": ["By our own rule, a cell is partly crystallised if its cations' strongest Bragg peak is over half a perfect crystal's. Glassy ones have 0.15 to 0.4 of it, and some lie between.", "The hybrid's gaps of these glasses can miss those of real films by about 2 eV either way. Silica's is 9.9 eV against a measured 8.9 (Afanas'ev and Stesmans, 2000), and MgO's barriers on GaN are 2.3 eV for holes and 0.1 for electrons, against a measured 1.2 and 2.8 (Supardan and colleagues, 2019)."], "quench_ps": 13.8, "partly_crystallised": false, "density_g_cm3": 3.652, "optical_permittivity_zz": 4.016, "gap_ev": {"r2scan": 4.402, "hse06": 5.573, "dielectric_dependent_pbe0": 6.319, "dielectric_dependent_pbe0_with_vibrations": 5.798}, "cations": {"Al": {"anions_around": 4.889, "median_bond_angstrom": 1.854}, "Sc": {"anions_around": 5.914, "median_bond_angstrom": 2.111}}, "largest_force_left_ev_angstrom": 0.034, "structure_from_learned_potential": {"lattice_angstrom": [[10.944, 0.0, 0.0], [0.0, 10.944, 0.0], [0.0, 0.0, 10.944]], "sites_fractional": [["Al", 0.4226, 0.9072, 0.4836], ["O", 0.3667, 0.4347, 0.7978], ["O", 0.6723, 0.1314, 0.3511], ["Al", 0.6978, 0.8997, 0.0811], ["O", 0.6983, 0.5057, 0.9175], ["O", 0.6933, 0.5904, 0.4506], ["O", 0.0296, 0.3493, 0.9062], ["Sc", 0.4486, 0.203, 0.4527], ["O", 0.3258, 0.7928, 0.8425], ["O", 0.6159, 0.9027, 0.2237], ["O", 0.0242, 0.787, 0.8783], ["O", 0.0883, 0.3559, 0.6564], ["O", 0.9974, 0.1584, 0.5533], ["O", 0.8142, 0.3268, 0.3622], ["Sc", 0.3552, 0.6097, 0.8755], ["Al", 0.2897, 0.7914, 0.6669], ["Sc", 0.8927, 0.7386, 0.9942], ["O", 0.4846, 0.2264, 0.6517], ["Al", 0.3779, 0.0911, 0.6908], ["Sc", 0.9367, 0.2581, 0.7079], ["O", 0.1679, 0.0014, 0.0262], ["Al", 0.339, 0.6147, 0.159], ["Sc", 0.2735, 0.1, 0.162], ["O", 0.1427, 0.0267, 0.2662], ["Sc", 0.6669, 0.9541, 0.3972], ["O", 0.8796, 0.4862, 0.5699], ["O", 0.7835, 0.7953, 0.3707], ["O", 0.5276, 0.3064, 0.1995], ["O", 0.9131, 0.7728, 0.5921], ["Sc", 0.5443, 0.6426, 0.5571], ["Sc", 0.6291, 0.7024, 0.3013], ["O", 0.7592, 0.2418, 0.5999], ["O", 0.3607, 0.6383, 0.647], ["O", 0.8172, 0.697, 0.8144], ["Sc", 0.1707, 0.825, 0.9688], ["Sc", 0.9319, 0.9014, 0.4421], ["O", 0.2334, 0.4355, 0.4509], ["Sc", 0.0413, 0.4332, 0.4963], ["O", 0.9965, 0.1038, 0.7974], ["O", 0.8992, 0.0319, 0.3147], ["O", 0.5073, 0.047, 0.7903], ["Sc", 0.6508, 0.0994, 0.6577], ["Al", 0.6738, 0.6156, 0.7929], ["O", 0.4197, 0.0171, 0.0972], ["O", 0.8146, 0.3398, 0.1163], ["Al", 0.5047, 0.4484, 0.3065], ["Sc", 0.9448, 0.3838, 0.236], ["Sc", 0.5053, 0.8507, 0.8135], ["Sc", 0.7858, 0.8498, 0.6998], ["O", 0.8016, 0.2604, 0.8445], ["Sc", 0.1114, 0.4893, 0.986], ["O", 0.1238, 0.4489, 0.176], ["O", 0.2979, 0.2229, 0.3153], ["Sc", 0.2242, 0.4702, 0.6812], ["Sc", 0.8706, 0.6465, 0.4561], ["Sc", 0.8403, 0.095, 0.9278], ["O", 0.976, 0.1405, 0.0472], ["Sc", 0.2829, 0.6138, 0.4522], ["O", 0.7245, 0.732, 0.0967], ["O", 0.3935, 0.9164, 0.651], ["O", 0.7785, 0.988, 0.5452], ["O", 0.5471, 0.8066, 0.4475], ["O", 0.1033, 0.9652, 0.4865], ["O", 0.5834, 0.8995, 0.9675], ["O", 0.4248, 0.5279, 0.0306], ["O", 0.5168, 0.2697, 0.934], ["O", 0.2919, 0.121, 0.545], ["O", 0.371, 0.941, 0.3237], ["O", 0.1408, 0.8441, 0.6916], ["O", 0.161, 0.5728, 0.8179], ["O", 0.9604, 0.5378, 0.3345], ["O", 0.748, 0.0044, 0.786], ["Sc", 0.1142, 0.0299, 0.669], ["O", 0.4546, 0.7338, 0.1656], ["Sc", 0.9951, 0.9912, 0.1478], ["Sc", 0.6012, 0.6037, 0.0449], ["Sc", 0.4133, 0.347, 0.0638], ["O", 0.2428, 0.1036, 0.7824], ["O", 0.85, 0.9248, 0.031], ["Sc", 0.1471, 0.1394, 0.4223], ["Sc", 0.7186, 0.4105, 0.5135], ["O", 0.5448, 0.3595, 0.4383], ["O", 0.4578, 0.5854, 0.4037], ["O", 0.6093, 0.5378, 0.2173], ["O", 0.2588, 0.2457, 0.0477], ["O", 0.2362, 0.6775, 0.2799], ["O", 0.2919, 0.7989, 0.4936], ["O", 0.6204, 0.5048, 0.6778], ["Sc", 0.033, 0.6952, 0.7171], ["Sc", 0.1247, 0.1664, 0.9303], ["O", 0.6914, 0.0976, 0.0638], ["O", 0.5275, 0.0385, 0.5072], ["Sc", 0.8454, 0.3994, 0.9537], ["O", 0.5365, 0.6681, 0.8733], ["Sc", 0.5346, 0.0857, 0.9686], ["O", 0.2294, 0.6487, 0.0379], ["Sc", 0.8407, 0.163, 0.441], ["Sc", 0.0626, 0.6467, 0.2161], ["Sc", 0.526, 0.3598, 0.7743], ["Al", 0.4577, 0.8935, 0.1941], ["O", 0.3523, 0.4592, 0.233], ["O", 0.6266, 0.7622, 0.6864], ["O", 0.0413, 0.8019, 0.1165], ["O", 0.0694, 0.299, 0.3496], ["Al", 0.2209, 0.3727, 0.296], ["O", 0.0274, 0.7672, 0.3602], ["O", 0.9548, 0.563, 0.043], ["Sc", 0.6904, 0.2304, 0.2018], ["Sc", 0.1884, 0.8623, 0.3543], ["O", 0.1188, 0.5959, 0.5733]]}, "structure_after_r2scan": {"lattice_angstrom": [[11.097, -0.086, 0.012], [-0.086, 10.846, -0.166], [0.012, -0.166, 10.853]], "sites_fractional": [["Al", 0.4227, 0.9076, 0.4812], ["O", 0.3658, 0.4342, 0.7863], ["O", 0.686, 0.128, 0.3506], ["Al", 0.6978, 0.902, 0.083], ["O", 0.6835, 0.4985, 0.9107], ["O", 0.6928, 0.5923, 0.4452], ["O", 0.0227, 0.3467, 0.8983], ["Sc", 0.4446, 0.2052, 0.4611], ["O", 0.3259, 0.7934, 0.8425], ["O", 0.6136, 0.9029, 0.2245], ["O", 0.0175, 0.7791, 0.8753], ["O", 0.0825, 0.3613, 0.6498], ["O", 0.9993, 0.1525, 0.5587], ["O", 0.8186, 0.3286, 0.361], ["Sc", 0.3506, 0.6082, 0.8709], ["Al", 0.2915, 0.7927, 0.6665], ["Sc", 0.8892, 0.7376, 0.9961], ["O", 0.4903, 0.2278, 0.6562], ["Al", 0.3831, 0.0929, 0.6964], ["Sc", 0.9447, 0.2549, 0.7173], ["O", 0.167, 0.9975, 0.0266], ["Al", 0.3347, 0.612, 0.1551], ["Sc", 0.2774, 0.0948, 0.1661], ["O", 0.1474, 0.0222, 0.2685], ["Sc", 0.666, 0.9546, 0.4018], ["O", 0.8806, 0.5026, 0.5663], ["O", 0.7827, 0.8008, 0.3705], ["O", 0.5232, 0.2997, 0.2], ["O", 0.9134, 0.7775, 0.5947], ["Sc", 0.5451, 0.6428, 0.5549], ["Sc", 0.6305, 0.7028, 0.2982], ["O", 0.7653, 0.2494, 0.6017], ["O", 0.3616, 0.6401, 0.6431], ["O", 0.8048, 0.699, 0.8217], ["Sc", 0.1663, 0.8201, 0.9623], ["Sc", 0.9336, 0.9067, 0.448], ["O", 0.2326, 0.4341, 0.4512], ["Sc", 0.0371, 0.44, 0.4918], ["O", 0.0019, 0.0992, 0.8034], ["O", 0.9138, 0.0352, 0.3206], ["O", 0.5126, 0.0476, 0.792], ["Sc", 0.6602, 0.1054, 0.6653], ["Al", 0.6671, 0.6168, 0.792], ["O", 0.4218, 0.0147, 0.096], ["O", 0.813, 0.3381, 0.1126], ["Al", 0.5023, 0.4458, 0.3056], ["Sc", 0.9491, 0.3754, 0.2292], ["Sc", 0.5043, 0.8509, 0.8126], ["Sc", 0.7865, 0.8499, 0.7076], ["O", 0.8012, 0.256, 0.8466], ["Sc", 0.1063, 0.4888, 0.9779], ["O", 0.123, 0.4457, 0.1711], ["O", 0.2968, 0.2224, 0.3195], ["Sc", 0.2264, 0.4672, 0.6693], ["Sc", 0.8689, 0.6514, 0.4488], ["Sc", 0.8431, 0.0989, 0.9384], ["O", 0.9814, 0.1436, 0.0583], ["Sc", 0.2862, 0.6136, 0.4474], ["O", 0.7199, 0.7311, 0.0978], ["O", 0.3943, 0.9196, 0.6506], ["O", 0.7772, 0.9926, 0.5496], ["O", 0.5454, 0.8062, 0.4464], ["O", 0.108, 0.9637, 0.4904], ["O", 0.5874, 0.899, 0.9667], ["O", 0.4169, 0.5246, 0.0252], ["O", 0.5137, 0.2694, 0.9339], ["O", 0.2923, 0.1254, 0.5516], ["O", 0.3702, 0.9393, 0.3219], ["O", 0.1456, 0.8441, 0.6977], ["O", 0.1619, 0.5711, 0.8119], ["O", 0.9608, 0.5361, 0.3289], ["O", 0.751, 0.0088, 0.7925], ["Sc", 0.1215, 0.0298, 0.6728], ["O", 0.4524, 0.7303, 0.1609], ["Sc", 0.9987, 0.9893, 0.1521], ["Sc", 0.5913, 0.6053, 0.0425], ["Sc", 0.4108, 0.3442, 0.0657], ["O", 0.2488, 0.1052, 0.7888], ["O", 0.8501, 0.9251, 0.0359], ["Sc", 0.1465, 0.1396, 0.4259], ["Sc", 0.7204, 0.4146, 0.5149], ["O", 0.5481, 0.3593, 0.4363], ["O", 0.458, 0.5833, 0.4018], ["O", 0.603, 0.5344, 0.2115], ["O", 0.2578, 0.242, 0.0554], ["O", 0.2339, 0.676, 0.2775], ["O", 0.2919, 0.7992, 0.4928], ["O", 0.6203, 0.5063, 0.6714], ["Sc", 0.0357, 0.6936, 0.7084], ["Sc", 0.128, 0.1604, 0.9379], ["O", 0.6943, 0.0981, 0.0695], ["O", 0.526, 0.0423, 0.5031], ["Sc", 0.8371, 0.405, 0.9527], ["O", 0.5305, 0.6662, 0.87], ["Sc", 0.5403, 0.087, 0.9723], ["O", 0.2255, 0.6469, 0.0355], ["Sc", 0.8453, 0.1665, 0.4432], ["Sc", 0.0618, 0.6444, 0.2128], ["Sc", 0.5275, 0.3671, 0.7806], ["Al", 0.4583, 0.892, 0.1921], ["O", 0.3498, 0.4576, 0.232], ["O", 0.6261, 0.7647, 0.6868], ["O", 0.0398, 0.7991, 0.1137], ["O", 0.0693, 0.2964, 0.3482], ["Al", 0.2192, 0.369, 0.293], ["O", 0.0234, 0.769, 0.3583], ["O", 0.951, 0.5599, 0.0383], ["Sc", 0.6901, 0.2371, 0.2102], ["Sc", 0.1874, 0.8601, 0.356], ["O", 0.1232, 0.5996, 0.567]]}, "run_times": ["r²SCAN and HSE06 on the channel's crystal in our DFT code (4 atoms): 11 s on 16 vCPUs (Intel Xeon).", "melt and quench of the insulator on the channel with PET-MAD, 10 runs (292 atoms): 612 to 1,667 s each on 16 vCPUs (AMD EPYC, Intel Xeon).", "r²SCAN relaxation of the stack in our DFT code, 10 runs (382 atoms): 312 to 623 s each on 16 vCPUs (AMD EPYC, Intel Xeon).", "melt, quench and vibrations of the glass with PET-MAD, on its energy's gradient, 6 runs (110 atoms): 2,398 to 2,670 s each on 4 vCPUs (Intel Xeon).", "r²SCAN relaxation of the glass in our DFT code, 6 runs (110 atoms): 68 to 309 s each on 16 vCPUs (AMD EPYC, Intel Xeon).", "levels of the glass in our DFT code, once with HSE06 and twice with dielectric-dependent PBE0, 6 runs (110 atoms): 219 to 771 s each on 16 vCPUs (AMD EPYC, Intel Xeon)."]}